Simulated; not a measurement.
{"formula": "Ba2Pd6GaSn", "space_group": "C2/m", "property": "electric field gradients and quadrupole couplings", "method": {"name": "r²SCAN", "program": "our DFT code", "known_error": "In our tests on 74 crystals, 83 quadrupole couplings of various elements lay typically 10% from the measured ones, and within 25% four times in five, though small ones can be far off."}, "notes": ["The gradients are for atoms at rest. Vzz is the tensor's principal value of largest size. A coupling is the size of eQVzz/h, for the isotope's tabulated quadrupole moment Q (Stone, IAEA, INDC(NDS)-0833, 2021). A site's number counts its element's sites in the structure's order.", "Spin–orbit coupling is left out, which can move the gradients at and beside Sn. In our tests it moved some heavy elements' by next to nothing, and Bi's in Bi₂Se₃ by over half."], "caution": "Some of these results are doubtful; see the notes after them.", "values": {"sites": {"Ba": {"Vzz_1e21_V_per_m2": 2.69, "asymmetry": 0.21, "isotope": "137Ba", "quadrupole_coupling_size_MHz": 15.3, "highest_NQR_line_MHz": 7.72}, "Pd1": {"Vzz_1e21_V_per_m2": -8.61, "asymmetry": 0.11, "isotope": "105Pd", "quadrupole_coupling_size_MHz": 137, "highest_NQR_line_MHz": 41.1}, "Pd2": {"Vzz_1e21_V_per_m2": -10.3, "asymmetry": 0.34, "isotope": "105Pd", "quadrupole_coupling_size_MHz": 165, "highest_NQR_line_MHz": 48.4}, "Ga": {"Vzz_1e21_V_per_m2": -12.9, "asymmetry": 0.08, "Vzz_axis": "at 38° to its shortest bond (to Pd)", "isotope": "69Ga", "quadrupole_coupling_size_MHz": 53.4, "highest_NQR_line_MHz": 26.7}, "Sn": {"Vzz_1e21_V_per_m2": -19.2, "asymmetry": 0.1}}}, "structure": {"cell": {"a": 12.45, "b": 5.736, "c": 8.521, "beta": 131.06}, "sites": [["Ba", "4i", 0.2555, 0, 0.7073], ["Pd", "4i", 0.2466, 0, 0.1124], ["Pd", "8j", 0.0273, 0.2443, 0.782], ["Ga", "2a", 0, 0, 0], ["Sn", "2d", 0, 0.5, 0.5]], "relaxed_in": "r²SCAN", "starting_structure": "a calculated one from the Alexandria database"}, "ground_state": {"method": "r²SCAN", "program": "our DFT code", "energy_above_hull_meV_per_atom": 45, "magnetic_order": "none"}, "notes_on_the_results": {"notes": ["By Löwdin's projections, Ga's p orbital along the axis of Vzz holds 0.95 electrons, and the two across it 0.65 each on average. These counts move charge from anions to cations, so they compare only between sites with like neighbours, and to about 0.03 electron. In our tests such counts followed large changes of a gradient, but not always those of about 10%.", "The gradient at Pd1 and Pd2 is what is left of large parts that cancel. In our repeats of gradients over 0.3 × 10²¹ V/m² that passed our other checks, our DFT code's and VASP's sizes differed by over a quarter at 3 of 36 sites of Pd and 12 of 55 of Pt.", "At Ba, Pd1, Pd2 and Sn, a coarser mesh of k-points may change the gradient by up to a quarter, or by 0.04 × 10²¹ V/m² where it is small."]}, "run_times": {"this_property": ["Our DFT code, r²SCAN single point with electric field gradients, 2 runs (10 atoms): 19 s (864 k-points) and 27 s (1,792 k-points) on 16 vCPUs (AMD EPYC).", "Our DFT code, r²SCAN single point (10 atoms, 384 k-points): 17 s on 16 vCPUs (AMD EPYC).", "Together these used 17 vCPU-minutes."]}}